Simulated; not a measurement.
{"formula": "ScIr", "space_group": "Pm-3m", "property": "relaxed structure and ground state", "method": {"name": "revPBE+D3", "program": "dft", "in_general": "The crystal is relaxed with density functional theory in a plane-wave PAW code, using revPBE+D3, with spin. That is revPBE, a GGA functional, with the D3(BJ) correction for dispersion forces. DFT starts from a learned potential's guess (PET-MAD or PET-OMat) where that lies near the starting structure, and from the starting structure too where the guess goes far. A few collinear magnetic orders are tried wherever a moment survives, and the relaxation keeps the starting symmetry unless such an order lowers it. All this is at 0 K, for perfectly ordered crystals, without zero-point energy, spin–orbit coupling or a Hubbard U."}, "values": {"volume_Å3_per_atom": 15.99, "density_g_per_cm3": 12.31, "formation_energy_eV_per_atom": -1.073, "band_gap_eV": 0.0, "magnetic_order": "none"}, "structure": {"cell": {"a": 3.174}, "sites": [["Sc", "1a", 0, 0, 0], ["Ir", "1b", 0.5, 0.5, 0.5]], "relaxed_in": "revPBE+D3", "starting_structure": "a measured one from the Crystallography Open Database", "before_relaxation": {"space_group": "Pm-3m", "cell": {"a": 3.206}, "sites": [["Sc", "1a", 0, 0, 0], ["Ir", "1b", 0.5, 0.5, 0.5]]}}, "measured": ["Measured at an unlisted temperature: a = 3.206 Å (Transactions of the Metallurgical Society of AIME 224, 1082, 1962; COD 1537629). The relaxed volume is 3.0% smaller."], "notes_on_the_results": {"notes": ["Relaxed ScIr: space group Pm-3m, 2 atoms in the primitive cell, 15.99 Å³ per atom, 12.31 g/cm³", "Neighbours: Sc has 8 Ir at 2.75 Å and 6 Sc at 3.17 Å. Ir has 8 Sc at 2.75 Å and 6 Ir at 3.17 Å.", "Formation energy: −1.073 eV per atom, from hcp Sc (space group P6_3/mmc) and fcc Ir (space group Fm-3m).", "Magnetism: no moments. No lower state came from starting with parallel spins.", "Band gap (revPBE+D3): none, as the valence and conduction bands overlap, by at least 0.63 eV. The density of states at the Fermi level, averaged over about 0.1 eV, is 0.21 per eV per atom."]}, "run_times": {"this_calculation": ["revPBE+D3 single point, 4 runs (2 atoms): from 1 s (13×13×13 k-mesh, light settings) to 3 s (13×13×13 k-mesh, spin-polarised, light settings) on 4 vCPUs, summing to 8 s.", "revPBE+D3 relaxation, 2 runs (2 atoms): 6 s (2,916 k-points, 5 steps) and 8 s (6,912 k-points, 4 steps) on 4 vCPUs.", "revPBE+D3 single point with band energies, 4 runs (2 atoms, 1,372 k-points): from 1 s (bands at 12 k-points) to 4 s (bands at 739 k-points) on 4 vCPUs, summing to 8 s.", "s-dftd3, D3 dispersion energies at several volumes (2 atoms): 1 s on 4 vCPUs (AMD EPYC).", "Together these used 2.1 vCPU-minutes."]}}